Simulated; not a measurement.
{"film": "amorphous In–Ga–Zn oxide (In:Ga:Zn = 1:2:1)", "defect": "one added H", "method": "Plane-wave PAW DFT in VASP 6.6.1, with the potentials In_d, Ga_d_GW, Zn, O and H, at 450 eV, in a periodic amorphous cell of about 72 metal atoms, made self-consistent at the one k-point (¼, ¼, ¼). Each run begins with a rough one in PBEsol, which in a charged cell gives a BRMIX warning, as it starts from neutral atoms. Every run is a single point at a structure that r²SCAN relaxed in our DFT code, in a cell that a learned potential had quenched. A defect's structure is a minimum from a search about one site. It needn't be the lowest there, nor its charge the stable one. The cell has one defect for about 100 O, and a uniform background cancels any charge. Its O are matched to the perfect film's by the least movement, which also names any vacant site, and a distance from the defect is from the nearest of that site and its H. The O K edge is the absorption of X-rays by one O's 1s electron, in the dipole approximation, as the mean of three polarisations. The cell is made self-consistent, without spin, with a whole 1s electron or half of one taken from that O and from the cell, in the meta-GGA r²SCAN or LAK. With that density held, the empty levels are found at four special k-points. A line's energy is its level, plus the cost in total energy of the whole hole in the same functional, plus one constant for each method, which puts crystalline ZnO's highest peak at 537.6 eV, the median of seven published spectra, which span 1.1 eV. Lines are Gaussians, 1 eV wide at half height, and there are no vibrations or excitations of a second electron. Everything is for 528 to 548 eV. The edge is where the cross-section first reaches 0.25 Mb, the mean energy is weighted by it, and a peak is a maximum that stands out by 3% of the highest. An initial-state shift is the depth of r²SCAN's 1s level with no hole, less the mean in the perfect cell. For that, the levels of the half of the atoms that lie furthest from the defect are aligned with the perfect cell's. The O is the hydroxyl's, or at a vacancy the one within 4 Å whose level the vacancy changes most, up or down. It's compared with the O at the same site of the perfect film. A film's spectrum would be the mean over all its O. The initial-state shifts aren't corrected for the charged defect's periodic images or background. In, Ga and Zn count as bonded to O within 2.65, 2.35 and 2.5 Å, and to H within 2.45, 2.2 and 2.25, and H to O within 1.3.", "film's_making": "The film is modelled by 8 cubic, periodic and stoichiometric cells of 171 atoms, with no surface and no hydrogen of their own. A learned potential cooled each from a melt, at 10 K/ps from 1,900 to 700 K, at no pressure. r²SCAN relaxed the cells to zero pressure, though a cube keeps a shear stress of about 1 GPa, and aged them: it put a vacancy (neutral, and +2) or a proton at each O, or a hydride beside each metal atom, relaxed, undid that and relaxed again, and kept any form that was over 0.04 eV lower with no O–O or metal–metal bond. A wider search can still find lower ones. A sputtered or ALD film isn't made so, and its structure may differ.", "known_errors": "At three sites in r²SCAN with a whole hole, a 3×3×3 mesh in place of the four k-points changed the cross-section by 1% on average, and moved the edge and peaks by at most 0.1 eV, though a faint peak can come or go. No larger cell was tried, and no second code has repeated a spectrum.", "lab_check": "Six measured peaks of crystalline β-Ga₂O₃, In₂O₃ and Mg(OH)₂ were compared with our nearest ones. On the scale that we had fixed beforehand, from the highest peaks of ZnO and MgO, r²SCAN's with a whole hole were 1.0 eV off on average, or 30% of the peaks' spacing, which misses our bar of 15%. That matched different peaks of MgO, so after seeing the spectra we set the scale here on ZnO alone. On it the miss is 0.5 eV (15%) with a whole hole in either functional, which is no fresh test. Half a hole does as well on the oxides, but gives no separate first peak in the hydroxide. The heights weren't checked, and we found no measured spectrum of a film like these or of a defect.", "series": "O K edges: added H atoms in amorphous In–Ga–Zn oxide (In:Ga:Zn = 1:2:1)", "cell": {"name": "cell 6, site 161", "atoms_with_no_defect": "In18 Ga36 Zn18 O99", "side_Å": 13.02, "film's_density_g/cm³": 5.66}, "charge": "+1", "hydrogen_is": "a hydroxyl", "atoms_within_4_Å_of_the_defect_or_described_below,_by_their_numbers_in_this_cell,_xyz_in_Å": "H 171: 0.00 0.00 0.00; O 161: 0.05 0.79 0.57; O 162: -0.27 -1.22 -1.72; Ga 32: -1.32 1.97 0.03; Zn 59: 0.13 0.38 2.52; O 72: 2.49 -0.74 -0.60; Ga 20: 1.48 -0.82 -2.15; O 102: -2.01 1.22 -1.61; O 94: 1.03 0.85 -2.85; Ga 49: -1.32 -2.70 -1.41; In 15: 3.25 0.96 0.30; O 142: 1.35 -1.04 2.97; Zn 62: -3.32 0.04 -0.87; O 74: -3.03 1.40 0.85; O 96: -0.30 3.24 -1.20; In 1: -1.08 0.35 -3.32; O 85: -1.61 -0.29 3.11; Ga 37: 1.19 2.55 -2.13; O 99: -2.95 -1.86 -1.35; O 80: 2.62 2.54 -0.89; O 78: -1.43 3.50 1.16; O 87: -1.09 -3.83 0.01", "O": "atom 161", "is": "a hydroxyl's O", "neighbours_(and_how_many_O_each_metal_has)": "Ga at 1.89 Å (5 O), Zn at 2.00 Å (4 O); H at 0.976 Å", "from_the_defect_Å": 0.98, "in_the_perfect_film": "Ga at 1.85 Å (5 O), Zn at 1.94 Å (4 O), In at 2.27 Å (5 O)", "moved_from_there_Å": 0.59, "initial-state_shift_in_r²SCAN_eV": 1.18, "of_which_the_change_from_the_perfect_film_eV": 1.39, "absorption_in_the_perfect_film": {"cross-section_in_Mb_at_every_0.5_eV_from_528_eV": {"r²SCAN, whole hole": "0.00 0.00 0.00 0.00 0.00 0.01 0.05 0.19 0.42 0.62 0.73 0.79 0.88 0.90 0.87 0.90 0.94 0.91 0.91 0.92 0.85 0.69 0.54 0.46 0.42 0.38 0.33 0.27 0.25 0.25 0.25 0.26 0.29 0.29 0.31 0.32 0.32 0.34 0.36 0.39 0.42", "r²SCAN, half a hole": "0.00 0.00 0.00 0.00 0.01 0.04 0.10 0.21 0.34 0.43 0.61 0.81 0.88 0.87 0.86 0.90 0.96 1.09 1.26 1.29 1.16 0.97 0.79 0.66 0.59 0.53 0.43 0.35 0.34 0.32 0.32 0.32 0.33 0.35 0.35 0.35 0.36 0.37 0.39 0.42 0.45", "LAK, whole hole": "0.00 0.00 0.00 0.00 0.00 0.01 0.07 0.22 0.45 0.64 0.75 0.82 0.88 0.83 0.83 0.90 0.92 0.87 0.87 0.89 0.82 0.68 0.54 0.45 0.40 0.35 0.30 0.26 0.24 0.24 0.24 0.27 0.29 0.29 0.30 0.30 0.31 0.34 0.37 0.39 0.42"}, "peaks_in_eV_(and_Mb)": {"r²SCAN, whole hole": "534.3 (0.91), 536.0 (0.94)", "r²SCAN, half a hole": "537.3 (1.30)", "LAK, whole hole": "534.0 (0.88), 535.8 (0.93), 537.5 (0.89)"}, "edge_eV": {"r²SCAN, whole hole": 531.65, "r²SCAN, half a hole": 531.63, "LAK, whole hole": 531.57}, "mean_energy_eV": {"r²SCAN, whole hole": 538.12, "r²SCAN, half a hole": 538.41, "LAK, whole hole": 538.06}}, "absorption_with_the_defect": {"cross-section_in_Mb_at_every_0.5_eV_from_528_eV": {"r²SCAN, whole hole": "0.00 0.00 0.00 0.00 0.00 0.00 0.00 0.00 0.00 0.01 0.03 0.09 0.22 0.39 0.57 0.82 1.16 1.36 1.49 1.65 1.75 1.55 1.14 0.84 0.66 0.54 0.45 0.39 0.37 0.35 0.31 0.26 0.23 0.23 0.24 0.26 0.28 0.30 0.35 0.37 0.38", "r²SCAN, half a hole": "0.00 0.00 0.00 0.00 0.00 0.00 0.00 0.00 0.00 0.01 0.04 0.10 0.18 0.24 0.31 0.45 0.64 0.81 0.88 0.98 1.29 1.75 1.99 1.80 1.47 1.12 0.80 0.66 0.60 0.55 0.45 0.35 0.31 0.30 0.30 0.30 0.31 0.35 0.39 0.40 0.44", "LAK, whole hole": "0.00 0.00 0.00 0.00 0.00 0.00 0.00 0.00 0.00 0.01 0.04 0.11 0.25 0.45 0.64 0.85 1.10 1.28 1.48 1.67 1.68 1.44 1.09 0.86 0.67 0.52 0.45 0.39 0.36 0.33 0.29 0.26 0.24 0.22 0.23 0.26 0.28 0.29 0.32 0.36 0.37"}, "peaks_in_eV_(and_Mb)": {"r²SCAN, whole hole": "537.9 (1.75)", "r²SCAN, half a hole": "539.0 (1.99)", "LAK, whole hole": "537.7 (1.70)"}, "edge_eV": {"r²SCAN, whole hole": 534.09, "r²SCAN, half a hole": 534.64, "LAK, whole hole": 533.99}, "mean_energy_eV": {"r²SCAN, whole hole": 539.13, "r²SCAN, half a hole": 539.98, "LAK, whole hole": 539.07}}, "change_from_the_perfect_film_eV": {"edge": {"r²SCAN, whole hole": 2.44, "r²SCAN, half a hole": 3.0, "LAK, whole hole": 2.41}, "mean energy": {"r²SCAN, whole hole": 1.01, "r²SCAN, half a hole": 1.57, "LAK, whole hole": 1.01}}, "run_times": ["r²SCAN ground state, with core levels and field gradients, in VASP, 2 runs (171 to 172 atoms): 793 to 1,251 s each on 16 vCPUs (AMD EPYC, Intel Xeon).", "r²SCAN single point with a core hole, and its absorption at that density, in VASP, 2 runs (171 to 172 atoms): 2,262 to 2,358 s each on 16 vCPUs (AMD EPYC, Intel Xeon).", "r²SCAN single point with half a core hole, and its absorption at that density, in VASP, 2 runs (171 to 172 atoms): 2,019 to 2,217 s each on 16 vCPUs (AMD EPYC, Intel Xeon).", "LAK single point with a core hole, and its absorption at that density, in VASP, 2 runs (171 to 172 atoms): 2,237 to 3,185 s each on 16 vCPUs (AMD EPYC, Intel Xeon).", "LAK ground state, with core levels and field gradients, in VASP, 2 runs (171 to 172 atoms): 945 to 949 s each on 16 vCPUs (Intel Xeon)."]}